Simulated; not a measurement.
{"formula": "AgRuVO6", "space_group": "C2/c", "property": "effective masses", "method": {"name": "r²SCAN without spin–orbit coupling or phonons, as the bare bands' conductivity masses, averaged over each edge's carriers at 300 K", "program": "The DFT code and BoltzTraP2 26.3.1", "known_error": "Our tests don't cover masses that fail their checks, or that are from a gap under 0.1 eV."}, "notes": ["Carrier masses, by BoltzTraP2 on the DFT code's bands in r²SCAN without spin–orbit coupling, whose gap is 0.08 eV. They are averaged over the carriers in all of a band edge's valleys at 300 K, with one relaxation time. The figures in these notes are only a guide, and aren't given as values.", "The remaining notes are on the crystal's structure and ground state.", "r²SCAN can choose the wrong magnetic order, or give one to a crystal that really has none."], "caution": "Some of these results are doubtful; see the notes after them.", "structure": {"cell": {"a": 4.97, "b": 8.825, "c": 9.364, "beta": 91.01}, "sites": [["Ag", "4a", 0, 0, 0], ["Ru", "4e", 0, 0.3541, 0.25], ["V", "4e", 0, 0.684, 0.25], ["O", "8f", 0.1407, 0.4776, 0.8596], ["O", "8f", 0.1828, 0.17, 0.8645], ["O", "8f", 0.1987, 0.2073, 0.3591]], "relaxed_in": "r²SCAN", "starting_structure": "a calculated one from the Alexandria database"}, "values": {"electron_mass_mₑ": null, "hole_mass_mₑ": null}, "ground_state": {"method": "r²SCAN", "program": "dft", "energy_above_hull_meV_per_atom": 66, "magnetic_order": "antiferromagnetic", "kind_of_order_is_decided_in_this_method": false}, "notes_on_the_results": {"notes": ["Electrons: 0.49 mₑ at 6° from [10−1], 2.28 at 29° from [101] and 8.69 along b, with a harmonic mean of 1.16. Their density-of-states mass, with all bands and valleys, is 2.91 mₑ. At the edge's own wavevector, the next band of its spin lies 0.58 eV higher. Among the states within 0.1 eV of the edge, that vertical distance falls to about 0.13 eV.", "Holes: 0.82 mₑ along [101], 1.41 along b and 1.56 at 26° from a, with a harmonic mean of 1.17. Their density-of-states mass, with all bands and valleys, is 1.13 mₑ. At the edge's own wavevector, the next band of its spin lies 0.18 eV lower. Among the states within 0.1 eV of the edge, that vertical distance falls to about 0.08 eV.", "The magnetic cell is twice as large as the crystal's primitive cell. That folds the bands, so the next band can be the same one, brought from another wavevector.", "With a gap under 0.1 eV the masses are unsure, since a slight error in the levels could close it, or change a light mass greatly.", "The remaining notes are on the crystal's structure and ground state.", "The crystal's relaxation began in space group P-31c with 18 atoms in the primitive cell, and didn't keep that symmetry.", "The magnetic order is undecided, since the states that were compared may fill their orbitals differently.", "Against the structure on which the magnetic orders were first compared, the lowest one's relaxation strains the crystal by up to 1.6% and shifts atoms by up to 0.20 Å.", "Without a U, the gap in r²SCAN of a compound with moments on an open d shell can be several times too narrow.", "The ground state leaves out spin–orbit coupling, which is strong on Ru, and can change or remove the moments, and with them the order and any gap."]}, "run_times": {"this_property": ["r²SCAN single point with band energies, 9 runs (36 atoms, 300 k-points, spin-polarised): from 81 s (bands at 1 k-point) to 3.1 min (bands at 278 k-points) on 16 vCPUs (AMD EPYC), summing to 24 min.", "BoltzTraP2, band interpolation and Boltzmann transport (36 atoms, 14 bands, 677 irreducible k-points): 31 s on 4 vCPUs (AMD EPYC).", "Together these used 6.3 vCPU-hours."]}}